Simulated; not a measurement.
{"formula": "BiMnIn2S6", "space_group": "P-1", "property": "electric field gradients and quadrupole couplings", "method": {"name": "r²SCAN", "program": "dft", "known_error": "In our tests on 74 crystals, none a known magnet or with a U, 83 quadrupole couplings lay typically 10% from the measured ones, but small ones can be far off, and in four salts with nearly degenerate d orbitals Fe's Mössbauer splittings were mostly 1.6 to 3 times too large."}, "notes": ["The gradients are for atoms at rest. Vzz is the tensor's principal value of largest size. A coupling is the size of eQVzz/h, for the isotope's tabulated quadrupole moment Q (Stone, IAEA, INDC(NDS)-0833, 2021, and for Bi arXiv:2503.19488). A site's number counts its element's sites in the structure's order. The gradients are calculated with harder PAW data than usual, which can change the gradients at elements other than Bi by about a tenth.", "Spin–orbit coupling is left out, which can move the gradients at and beside Bi and In. In our tests it moved some heavy elements' by next to nothing, and Bi's in Bi₂Se₃ by over half.", "The gradients are those of the magnetic state, whose order, uneven filling of the orbitals or slight distortion can give a site a gradient or an asymmetry that the structure's symmetry forbids. Where it makes a site's atoms differ, the largest is given. An NQR line leaves out the hyperfine field of that order, which would split it.", "The remaining notes are on the crystal's structure and ground state.", "Without spin–orbit coupling, the gap in r²SCAN of a compound of Pb, Bi or Po can be far wider than the real one, as it is in PbTe and Bi₂Te₃.", "r²SCAN can choose the wrong magnetic order, or give one to a crystal that really has none."], "caution": "Some of these results are doubtful; see the notes after them.", "values": {"sites": {"Bi": {"Vzz_1e21_V_per_m2": 11.4, "asymmetry": 0.46, "Vzz_axis": "at 83° to its shortest bond (to S)", "isotope": "209Bi", "quadrupole_coupling_size_MHz": 117, "highest_NQR_line_MHz": 19.1}, "Mn": {"Vzz_1e21_V_per_m2": -1.21, "asymmetry": 0.43, "isotope": "55Mn", "quadrupole_coupling_size_MHz": 9.65, "highest_NQR_line_MHz": 2.8}, "In1": {"Vzz_1e21_V_per_m2": 4.75, "asymmetry": 0.44, "isotope": "115In", "quadrupole_coupling_size_MHz": 88.7, "highest_NQR_line_MHz": 14.5}, "In2": {"Vzz_1e21_V_per_m2": 5.24, "asymmetry": 0.43, "isotope": "115In", "quadrupole_coupling_size_MHz": 97.8, "highest_NQR_line_MHz": 16.0}, "S1": {"Vzz_1e21_V_per_m2": -10.1, "asymmetry": 0.44, "isotope": "33S", "quadrupole_coupling_size_MHz": 17.0, "highest_NQR_line_MHz": 8.78}, "S2": {"Vzz_1e21_V_per_m2": -14.0, "asymmetry": 0.13, "isotope": "33S", "quadrupole_coupling_size_MHz": 23.4, "highest_NQR_line_MHz": 11.7}, "S3": {"Vzz_1e21_V_per_m2": 6.24, "asymmetry": 0.24, "isotope": "33S", "quadrupole_coupling_size_MHz": 10.5, "highest_NQR_line_MHz": 5.29}, "S4": {"Vzz_1e21_V_per_m2": -5.19, "asymmetry": 0.97, "isotope": "33S", "quadrupole_coupling_size_MHz": 8.71, "highest_NQR_line_MHz": 4.99}, "S5": {"Vzz_1e21_V_per_m2": -13.1, "asymmetry": 0.35, "isotope": "33S", "quadrupole_coupling_size_MHz": 22.0, "highest_NQR_line_MHz": 11.2}, "S6": {"Vzz_1e21_V_per_m2": -7.89, "asymmetry": 0.71, "isotope": "33S", "quadrupole_coupling_size_MHz": 13.2, "highest_NQR_line_MHz": 7.15}}}, "structure": {"cell": {"a": 6.741, "b": 8.269, "c": 8.802, "alpha": 87.78, "beta": 81.29, "gamma": 83.08}, "sites": [["Bi", "2i", 0.2454, 0.0947, 0.403], ["Mn", "2i", 0.2494, 0.7383, 0.7705], ["In", "2i", 0.2073, 0.5875, 0.2599], ["In", "2i", 0.2909, 0.2312, 0.9151], ["S", "2i", 0.0739, 0.1247, 0.138], ["S", "2i", 0.1347, 0.4699, 0.7799], ["S", "2i", 0.1376, 0.7724, 0.4841], ["S", "2i", 0.3448, 0.0137, 0.7135], ["S", "2i", 0.3679, 0.7333, 0.0347], ["S", "2i", 0.4336, 0.3695, 0.3651]], "relaxed_in": "r²SCAN", "starting_structure": "a calculated one from the Alexandria database"}, "ground_state": {"method": "r²SCAN", "program": "dft", "energy_above_hull_meV_per_atom": 94, "magnetic_order": "antiferromagnetic"}, "notes_on_the_results": {"notes": ["By Löwdin's projections, Bi's p orbital along the axis of Vzz holds 0.69 electrons, and the two across it 0.72 each on average. These counts move charge from anions to cations, so they compare only between sites with like neighbours, and to about 0.03 electron. In our tests an imbalance of under 0.2 electron followed the gradient poorly.", "Where the asymmetry is near 1, Vzz's sign and axis say little.", "The remaining notes are on the crystal's structure and ground state.", "The crystal's relaxation began in space group C2/c with 20 atoms in the primitive cell, and didn't keep that symmetry.", "The ground state's band edges weren't searched for again with spin–orbit coupling, so its gap with that may be too wide."]}, "run_times": {"this_property": ["r²SCAN single point with electric field gradients (40 atoms, 112 k-points, spin-polarised, 800 eV cutoff): 11 min on 32 vCPUs (AMD EPYC).", "r²SCAN single point (40 atoms, 112 k-points, spin-polarised): 8.6 min on 16 vCPUs (AMD EPYC).", "Together these used 8.4 vCPU-hours."]}}